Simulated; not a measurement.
{"formula": "Sr8Cu2Au", "space_group": "C2/m", "property": "plasma frequency and Fermi velocity", "method": {"name": "r²SCAN", "program": "The DFT code and BoltzTraP2 26.3.1", "known_error": "In our tests on 28 metals, its plasma frequencies missed the measured ones by 13% in the median and were mostly too high, most of all in the magnets Fe and FeSn, at 1.7 and 2.6 times the measured."}, "notes": ["BoltzTraP2 interpolated the bands from 976 irreducible k-points. The sums over the Fermi surface are at 300 K, without spin–orbit coupling. The plasma frequency is Drude's, unscreened. All electrons are taken to have one mean free path λ, which isn't calculated. Correlations that make electrons heavier are left out."], "caution": "The crystal's structure or ground state is in some doubt; see the notes after the results.", "values": {"plasma_frequency_eV": 2.38, "rms_fermi_velocity_1e5_m_per_s": 3.72, "resistivity_times_mean_free_path_1e-16_ohm_m2": 35.1, "lowest_plasma_frequency_eV": 2.21, "highest_plasma_frequency_eV": 2.6, "resistivity_times_mean_free_path_along_best_axis_1e-16_ohm_m2": 31.4, "resistivity_times_mean_free_path_along_worst_axis_1e-16_ohm_m2": 39.5}, "structure": {"cell": {"a": 15.156, "b": 8.821, "c": 7.581, "beta": 108.51}, "sites": [["Sr", "4i", 0.1272, 0, 0.7516], ["Sr", "4i", 0.3765, 0, 0.2523], ["Sr", "8j", 0.1277, 0.2452, 0.2558], ["Cu", "4i", 0.2546, 0, 0.5055], ["Au", "2a", 0, 0, 0]], "relaxed_in": "r²SCAN", "starting_structure": "a calculated one from the Alexandria database"}, "ground_state": {"method": "r²SCAN", "program": "dft", "energy_above_hull_meV_per_atom": 64, "magnetic_order": "none"}, "notes_on_the_results": {"notes": ["The plasma frequency is 2.60 eV at 10° from a, 2.31 along b and 2.21 at 10° from the normal to the ab plane, with a root mean square of 2.38. On their own k-mesh, these sums have 0.68 states per eV and atom at the Fermi level.", "The resistivity times λ is 31.4 × 10⁻¹⁶ Ω m² at 9° from a, 35.2 along b and 39.5 at 9° from the normal to the ab plane, with a harmonic mean of 35.1.", "The remaining notes are on the crystal's structure and ground state.", "The crystal's relaxation moved far from the starting structure."]}, "run_times": {"this_property": ["r²SCAN single point with band energies, 7 runs (11 atoms, 105 k-points): from 11 s (bands at 50 k-points) to 56 s (bands at 976 k-points) on 16 vCPUs (AMD EPYC), summing to 3.9 min.", "BoltzTraP2, band interpolation and Boltzmann transport, 4 runs (11 atoms, 8 bands): from 2 s (50 irreducible k-points) to 5 s (976 irreducible k-points) on 4 vCPUs (AMD EPYC), summing to 12 s.", "Together these used 63 vCPU-minutes."]}}